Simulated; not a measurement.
{"formula": "BiRuSe", "space_group": "P2_1/c", "property": "point defect", "of": {"defect": "S on Se's site"}, "method": {"name": "r²SCAN supercell at one k-point, searched from several starting structures in PBEsol, corrected for its size, and set against HSE06's band edges", "program": "VASP 6.6.1, with our DFT code for the band edges and the permittivity, and pydefect 0.10.1 for the correction"}, "notes": ["Charges from +2 to −2 were calculated, in a supercell of 48 atoms whose images lie 9.7 Å apart. There, at one mean-value k-point, away from Γ, VASP relaxed 15 defect structures with PBEsol, and then, with r²SCAN, the best at each charge that the defect held. A relaxation stops, often at its first step in the second functional, once it is predicted to gain under 4 meV more in the first or 8 meV in the second, and that gain is counted. One that runs out of steps may have up to 50 meV left. The size correction (after Kumagai and Oba) uses a static permittivity of 35 to 39 by axis.", "The remaining notes are on the crystal's structure and ground state.", "Without spin–orbit coupling, the gap in r²SCAN of a compound of Pb, Bi or Po can be far wider than the real one, as it is in PbTe and Bi₂Te₃."], "caution": "Some of these results are doubtful; see the notes after them.", "values": {"host_band_gap_eV": 0.94, "stable_charges": [0], "transition_levels": [], "formation_energy_with_fermi_level_at_valence_band_top_eV": {"+2": 0.53, "0": 0.14}, "formation_energy_with_fermi_level_in_mid_gap_eV": 0.14, "growth_for_these_energies": {"favours_the_defect": "most", "chemical_potentials_from_elements_at_0_K_eV": {"S": -1.03, "Se": -0.85}, "in_equilibrium_with": ["solid BiRuS (structure by analogy)"]}}, "structure": {"cell": {"a": 6.55, "b": 6.444, "c": 6.568, "beta": 113.34}, "sites": [["Bi", "4e", 0.145, 0.1375, 0.3749], ["Ru", "4e", 0.2966, 0.5123, 0.3024], ["Se", "4e", 0.3524, 0.6356, 0.6761]], "relaxed_in": "r²SCAN", "starting_structure": "a calculated one, made by putting other elements into a structure from the Materials Project or the Crystallography Open Database and relaxing it with the learned potential PET-OMat"}, "ground_state": {"method": "r²SCAN", "program": "our DFT code", "energy_above_hull_meV_per_atom": 0, "magnetic_order": "none"}, "notes_on_the_results": {"notes": ["Aligned by the mean electrostatic potential, HSE06's valence-band top lies 0.33 eV below r²SCAN's, and its conduction-band bottom 0.13 eV above r²SCAN's, whose gap is 0.49 eV with the supercell's settings. These values leave out spin–orbit coupling, which narrows the ground state's gap by 0.05 eV. Unless it is said below, a deep level stays put while those edges move, so its depth changes by that edge's shift.", "The defect is neutral at every Fermi level, with no level in the gap. No positive state was found to be stable in the gap (though the crossing (+2/0) lies only 0.19 eV inside the valence band).", "At a charge of 0, it has 3 Ru at 2.34 to 2.43 Å and 1 Bi at 2.81 Å, where Se had 3 Ru at 2.44 to 2.49 Å and 1 Bi at 2.84 Å.", "At a charge of +2, where it isn't stable, the last carriers may be the band's own, which only so small a cell holds near the defect. An electron that might trap itself beside it wasn't sought. Only the nearest neighbours are listed, so longer bonds may be left out."], "on_the_method": {"known_error": "This sort of defect wasn't checked systematically, but donors' levels deeper than 0.1 eV were 0.4 eV from measured ones on average, and anion vacancies' 0.6 eV; formation energies were 0.5 eV off for Schottky and Frenkel pairs, nearly all in halides, and a like calculation of neutral oxygen vacancies was 0.8 eV off."}}, "run_times": {"this_property": ["Our DFT code, r²SCAN single point (12 atoms, 40 k-points): 11 s on 4 vCPUs (AMD EPYC).", "Our DFT code, HSE06 single point with band energies (12 atoms, 64 k-points, bands at 6 k-points): 3.3 min on 16 vCPUs (AMD EPYC).", "Our DFT code, HSE06 single point (12 atoms, 64 k-points): 2.4 min on 16 vCPUs (AMD EPYC).", "Our DFT code, r²SCAN single point with band energies (12 atoms, 80 k-points, bands at 4 k-points): 16 s on 4 vCPUs (AMD EPYC).", "Our DFT code, r²SCAN DFPT Γ-point phonons, permittivity and Born charges with their ground state (12 atoms, 150 k-points, further k-points of its own for the field's response): 4.4 min on 16 vCPUs (AMD EPYC).", "pydefect, finite-size charge corrections, 13 runs: 2 s each on 4 vCPUs (AMD EPYC), summing to 26 s.", "Its runs, timed or not, include those on the perfect crystal, and any on an element, but not those behind its hull of competing phases."]}}